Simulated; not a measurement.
{"formula": "Cu12ZnGe3", "space_group": "P4/mmm", "property": "orbital make-up of the electronic states", "method": {"name": "r²SCAN, with Löwdin's projections of the states", "program": "our DFT code", "known_error": "In our tests on 61 crystals, our DFT code and VASP agreed within 0.05 eV on a centre and 1 point on a share nine times in ten, but another choice of orbitals often changes a share by 10 to 60% of itself, and typically moves a centre by 0.1 eV, or by 0.3 for an early metal's d and 0.7 for a metal's p."}, "notes": ["Our DFT code projects the states on free atoms' orbitals, made orthogonal by Löwdin's method, and our own script averages over energy, so counts and shares are approximate.", "A shell's centre is the mean energy of the middle 80% of its filled states, over all its element's atoms, and its marks are the means around their 10% and 90% points. Its count includes its share of the bonds, so a formally empty shell has one too.", "In our tests against measurement (in arXiv:1505.05245 and arXiv:2007.11150), r²SCAN put the d states of Zn and Cd 1.6 to 3.2 eV too high.", "Energies are from the Fermi level, and states are counted down to −12 eV, or −17 for Zn 3d, Ge 4s and Ge 4p. A shell may have gaps between its marks, so its centre is a mean and needn't be a level. Weight in a distant band can pull a mark far out, and the centre too.", "Densities of states are of both spins, and are converged to about 5%, except beside narrow peaks and in dips. Those at the Fermi level are averaged over about 0.1 eV, so beside a steep edge they take in its tail.", "The rest of the states lies in shells that aren't named, such as most elements' outer s, or in no orbital, as between the atoms. Most metals' empty p shells aren't projected on, so their neighbours' counts and shares take in part of that weight."], "values": {"filled_shells": {"Cu 3d": {"electrons_per_atom": 9.8, "centre_eV": -3.36, "lower_mark_eV": -4.8, "upper_mark_eV": -2.2}, "Zn 3d": {"electrons_per_atom": 10.0, "centre_eV": -7.72, "lower_mark_eV": -7.9, "upper_mark_eV": -7.1}, "Ge 4s": {"electrons_per_atom": 1.6, "centre_eV": -9.09, "lower_mark_eV": -11.6, "upper_mark_eV": -1.9}, "Ge 4p": {"electrons_per_atom": 3.4, "centre_eV": -4.29, "lower_mark_eV": -7.4, "upper_mark_eV": -0.6}}, "states_at_the_fermi_level_per_eV_per_atom": 0.3, "mean_states_per_eV_per_atom_in_ranges_from_the_fermi_level": {"−1.5 to 0 eV": 0.38, "−0.3 to 0 eV": 0.31, "0 to 0.3 eV": 0.27, "0 to 1.5 eV": 0.25}, "shares_at_the_fermi_level_percent": {"Ge 4p": 32, "Cu 3d": 27, "Ge 4s": 5, "the rest": 35}, "states_at_the_fermi_level_per_eV_per_atom_of_its_element": {"Cu 3d": 0.11, "Zn 3d": 0.008, "Ge 4s": 0.085, "Ge 4p": 0.51}}, "structure": {"cell": {"a": 3.659, "c": 14.642}, "sites": [["Cu", "1a", 0, 0, 0], ["Cu", "1b", 0, 0, 0.5], ["Cu", "2g", 0, 0, 0.2489], ["Cu", "4i", 0, 0.5, 0.1235], ["Cu", "4i", 0, 0.5, 0.3736], ["Zn", "1c", 0.5, 0.5, 0], ["Ge", "1d", 0.5, 0.5, 0.5], ["Ge", "2h", 0.5, 0.5, 0.2477]], "relaxed_in": "r²SCAN", "starting_structure": "a calculated one from the Alexandria database"}, "ground_state": {"method": "r²SCAN", "program": "our DFT code", "energy_above_hull_meV_per_atom": 26, "magnetic_order": "none"}, "notes_on_the_results": {"notes": ["Within 1.5 eV of the Fermi level the density of states, per eV and atom and averaged over about 0.1 eV, is highest (0.51) at −1.15 eV. It stays above half of that from −1.68 to +0.42 eV, which reaches beyond those 1.5 eV. Within 1.5 eV of the Fermi level it is lowest (0.19) at +1.45 eV."]}, "run_times": {"this_property": ["Our DFT code, r²SCAN single point with density of states (16 atoms, 300 k-points, 1,620-point k-mesh for the density of states): 35 s on 16 vCPUs (AMD EPYC)."]}}